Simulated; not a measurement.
{"formula": "Cs2NpSe4", "space_group": "I4/mmm", "property": "relaxed structure and formation energy", "method": {"name": "r²SCAN+rVV10", "program": "dft", "known_error": "On compounds of Pa to Cm in our tests, with or without rVV10, it missed over 50 measured formation enthalpies by 0.07 to 0.08 eV per atom and 147 volumes by 2.2% on average."}, "notes": ["A learned potential took the relaxation's first steps, and DFT finished it. No distortion of lower symmetry was looked for, except any that an order of spins or orbitals brings, so the crystal may be unstable against one.", "The values with spin–orbit coupling rest on a further run, with no atom moved and the spins started along c. All the others leave it out. With Pa to Cm we haven't tested the coupling's effect on the formation energy against measurement, and it can differ much between functionals and between programs.", "The hull is built from a list of measured and predicted phases of these elements, in the same method. Most of those were relaxed by a learned potential and then loosely by DFT, which in a few left the potential's cell as it was.", "In our tests the cohesive energies of Th to Cm missed by up to 1 eV per atom.", "The states at the Fermi level are averaged over about 0.1 eV.", "A label such as Se1 counts that element's sites, in the structure's order.", "The formation energy is relative to bcc Cs, α-Np and trigonal Se.", "Our list of phases has no other structure of this formula, so none was compared.", "A partly filled 5f shell has several states in r²SCAN, and a calculation can end in one that is up to 0.1 eV per atom above the lowest, with another gap and another ranking of the magnetic orders.", "The moments on neptunium are the spins alone, without the orbital moment, which opposes the spin and is usually as large or larger. The real moments on neptunium, and their order, may be quite different, or they may vanish.", "Neptunium has no stable isotope, so this crystal is radioactive.", "r²SCAN puts the filled 5f levels of neptunium too high and the empty ones too low, which can close a gap, and then makes its magnetic order unreliable.", "r²SCAN+rVV10 can give a metal moments that are too large, or that the real one lacks, and can choose the wrong order."], "caution": "Some of these results are doubtful; see the notes after them.", "values": {"formation_energy_eV_per_atom": -1.292, "energy_above_hull_meV_per_atom": 118, "cohesive_energy_eV_per_atom": 3.76, "band_gap_eV": 0.0, "states_at_fermi_level_per_eV_per_atom": 0.42, "unenhanced_sommerfeld_coefficient_mJ_per_K2_per_mol_of_atoms": 0.99, "density_g_per_cm3": 5.21, "volume_Å3_per_atom": 37.26, "magnetic_order": "ferromagnetic", "kind_of_order_is_decided_in_this_method": false, "net_moment_μB_per_formula_unit": 1.0, "formation_energy_with_spin_orbit_eV_per_atom": -1.313, "band_gap_with_spin_orbit_eV": 0.0, "states_at_fermi_level_with_spin_orbit_per_eV_per_atom": 0.6, "dimensions_of_bonding": 3, "is_polar": false, "nearest_neighbours_Å": {"Np–Se": 2.61, "Cs–Se": 3.65}, "neighbours": {"Cs": "9 Se (1 at 3.65, 4 at 3.76 and 4 at 3.84 Å)", "Np": "6 Se (2 at 2.61 and 4 at 2.71 Å) [NpSe₆ octahedron]", "Se1": "2 Np at 2.71 Å (180° apart) and 4 Cs at 3.76 Å", "Se2": "1 Np at 2.61 Å and 5 Cs (1 at 3.65 and 4 at 3.84 Å)"}, "lowest_mixture_of_other_formulas": [{"formula": "Cs2Se3", "space_group": "Cmc2_1", "share_of_atoms": 0.429, "formation_energy_eV_per_atom": -1.013, "structure_is_from": "the Materials Project"}, {"formula": "CsNpSe2", "space_group": "P6_3/mmc", "share_of_atoms": 0.343, "formation_energy_eV_per_atom": -1.803, "structure_is_from": "Alexandria"}, {"formula": "CsNp2Se5", "space_group": "Cmcm", "share_of_atoms": 0.229, "formation_energy_eV_per_atom": -1.565, "structure_is_by_analogy": true}], "energy_above_that_mixture_meV_per_atom": 118}, "structure": {"cell": {"a": 5.424, "c": 17.731}, "sites": [["Cs", "4e", 0, 0, 0.3531], ["Np", "2a", 0, 0, 0], ["Se", "4c", 0, 0.5, 0], ["Se", "4e", 0, 0, 0.1474]], "relaxed_in": "r²SCAN+rVV10", "before_relaxation": {"source": "a calculated one from the Alexandria database", "space_group": "I4/mmm", "cell": {"a": 5.478, "c": 18.189}, "sites": [["Cs", "4e", 0, 0, 0.3528], ["Np", "2a", 0, 0, 0], ["Se", "4c", 0, 0.5, 0], ["Se", "4e", 0, 0, 0.1443]]}}, "notes_on_the_results": {"notes": ["Through its 6 Se, Np shares corners with 4 Np (Np–Se–Np 180°). That count leaves out Cs.", "The relaxed crystal is itself among the listed phases, one from Alexandria.", "The magnetic order is undecided, since the lowest states are too close to rank with confidence.", "Spin–orbit coupling's change in the states at the Fermi level is so large that it may come from a sharp peak in the density of states, and is then unreliable."]}, "run_times": {"relaxation_and_ground_state": ["The learned potential PET-OMat, first guess at the structure, which DFT may not use (7 atoms): 9 s on 4 vCPUs (AMD EPYC).", "r²SCAN+rVV10 single point, 8 runs (7 atoms): from 23 s (147 k-points, light settings) to 78 s (147 k-points, spin-polarised, light settings) on 4 vCPUs (Intel Xeon), summing to 7.8 min.", "r²SCAN+rVV10 single point, 6 runs (spin-polarised, light settings): from 13 s (7 atoms, 8×8×8 k-mesh) to 6.4 min (28 atoms, 128 k-points) on 16 vCPUs, summing to 10 min.", "r²SCAN+rVV10 relaxation, 3 runs (spin-polarised): from 1.8 min (7 atoms, 147 k-points, 6 steps) to 4.2 min (14 atoms, 196 k-points, 3 steps) on 16 vCPUs (Intel Xeon), summing to 7.7 min.", "r²SCAN+rVV10 single point with band energies, 2 runs (7 atoms, 392 k-points, spin-polarised): 31 s (bands at 9 k-points) and 43 s (bands at 87 k-points) on 16 vCPUs (Intel Xeon).", "r²SCAN+rVV10 single point with density of states (7 atoms, 64 k-points, 512-point k-mesh for the density of states, spin-polarised): 35 s on 16 vCPUs (Intel Xeon).", "r²SCAN+rVV10+SOC single point with density of states (7 atoms, 64 k-points, 512-point k-mesh for the density of states): 2.3 min on 16 vCPUs (Intel Xeon).", "Together these used 6.4 vCPU-hours."]}}